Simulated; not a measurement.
{"formula": "Bi4V2O11", "space_group": "P-1", "property": "point defect", "of": {"defect": "interstitial V"}, "method": {"name": "HSE06 supercell at one k-point, with the atoms held where r²SCAN left them after a search in PBEsol, and corrected for its size", "program": "VASP 6.6.1, with our DFT code for the band gap and the permittivities, and pydefect 0.10.1 for the correction"}, "notes": ["Charges from +5 to +1 were calculated, in a supercell of 68 atoms whose images lie 10.1 Å apart. There, at one mean-value k-point, away from Γ, VASP relaxed 27 defect structures with PBEsol, and then, with r²SCAN, the best at each charge that the defect held. A relaxation stops, often at its first step in the second functional, once it is predicted to gain under 4 meV more in the first or 8 meV in the second, and that gain is counted. One that runs out of steps may have up to 50 meV left. The size correction (after Kumagai and Oba) uses a static permittivity of 26 to 53 by axis.", "Only its likeliest places were calculated, so a lower one may have been missed. Only the nearest neighbours are listed, so longer bonds may be left out.", "In such a compound of Bi and V, HSE06's gap may be too wide as well as too narrow, and the levels' depths err with it."], "caution": "Some of these results are doubtful; see the notes after them.", "values": {"host_band_gap_eV": 3.3, "stable_charges": null, "transition_levels": [{"charges": "+5/+1", "above_valence_band_eV": 2.02, "below_conduction_band_eV": 1.28}, {"charges": "+1/0", "above_valence_band_eV": null, "below_conduction_band_eV": null}]}, "structure": {"cell": {"a": 5.675, "b": 5.665, "c": 8.167, "alpha": 72.41, "beta": 86.84, "gamma": 85.68}, "sites": [["Bi", "2i", 0.2508, 0.4685, 0.6642], ["Bi", "2i", 0.2617, 0.085, 0.346], ["V", "2i", 0.2283, 0.7528, 0.0264], ["O", "1a", 0, 0, 0], ["O", "2i", 0.0168, 0.7629, 0.4939], ["O", "2i", 0.1142, 0.4876, 0.1516], ["O", "2i", 0.3386, 0.7291, 0.8324], ["O", "2i", 0.4376, 0.8053, 0.1438], ["O", "2i", 0.4877, 0.2574, 0.4879]], "relaxed_in": "r²SCAN", "starting_structure": "a calculated one from the Alexandria database"}, "ground_state": {"method": "r²SCAN", "program": "our DFT code", "energy_above_hull_meV_per_atom": 11, "magnetic_order": "none"}, "notes_on_the_results": {"notes": ["VASP then ran HSE06 on five of the defect's structures and on the perfect cell, with the atoms held. Those are the states that were stable in r²SCAN or might become so, with any other spin that lay lowest in PBEsol but that neither of the two could hold, and the hybrid hasn't tested any other charge. The valence-band top is the perfect cell's highest level, moved by r²SCAN's step from its k-point to the true top, and the gap of 3.3 eV is HSE06's by our DFT code. These values leave out spin–orbit coupling, which narrows the ground state's gap by 0.08 eV.", "The study in r²SCAN has these doubts. No charge more negative than +1 was calculated. The defect may rearrange again to take more carriers, so which of those are stable isn't known. The hybrid ran only on its structures, so a level beside a charge of 0 isn't settled here either.", "As the Fermi level rises through the gap, the defect's charge seems to go from +5 to +1, then 0. (+5/+1) lies 2.02 eV above the valence-band top and 1.28 eV below the conduction-band bottom. It takes more than one electron at once (negative U), and there the charge +4 lies 0.08 eV higher, +3 lies 0.50 eV higher and +2 lies 0.32 eV higher. (+1/0) isn't settled: at a charge of 0, a further electron may well be held like the one before it, but this method can't show by how much. It isn't known whether the defect can turn negative.", "Counting from the valence-band top, the study from r²SCAN's energies, in the same gap, has (+5/+4) at 2.16 eV; (+4/+1) at 2.26 eV; (+1/0) not settled. Not all of that study's levels are settled.", "At a charge of +1, with four unpaired electrons and 92% of the atoms' spin on three V, it has 5 O at 1.80 to 2.13 Å. At a charge of +5, it has 4 O at 1.68 to 1.83 Å, and one O atom has moved 1.6 Å off its site.", "At a charge of +4, HSE06 leaves a force of 2.0 eV/Å, net of any in the perfect cell, on an atom of a localised state that misses being stable by 0.08 eV, so that state might gain up to some tenths of an eV by relaxing.", "At a charge of +5 at least one starting structure didn't settle, or rearranged the whole cell, and is left out. Where V has a partly filled d or f shell, its levels are less sure, since its structures and spins come from semilocal functionals, and a hybrid too can misplace such a shell. At a charge of +5 the correction for the cell's size is 1.3 eV. It takes the charge as a point, and hasn't been tested here at so high a charge, so what rests on that state is less sure than usual.", "In r²SCAN another spin lay about as low at a charge of +1. The hybrid may not have been run with that spin, so such a charge may be more stable than it seems here.", "The remaining notes are on the crystal's structure and ground state.", "Such an estimate is often off by about 10 meV per atom. The estimate rests on a structure that a learned potential relaxed, and DFT didn't.", "Another structure of this formula, one from the Materials Project in space group P2_1/c, lies 5 meV per atom below the crystal.", "Without spin–orbit coupling, a wide gap in r²SCAN of an oxide of Bi is typically within about 10% of the measured edge of absorption."], "on_the_method": {"known_error": "This sort of defect wasn't checked systematically, but donors' levels deeper than 0.1 eV were 0.3 eV from measured ones on average, and anion vacancies' 0.5 eV."}}, "run_times": {"this_property": ["Our DFT code, r²SCAN single point (17 atoms, 48 k-points): 12 s on 4 vCPUs (AMD EPYC).", "Our DFT code, HSE06 single point with band energies (17 atoms, 48 k-points, bands at 2 k-points): 2.3 min on 16 vCPUs (AMD EPYC).", "Our DFT code, r²SCAN single point with band energies (17 atoms, 80 k-points, bands at 4 k-points): 10 s on 16 vCPUs (AMD EPYC).", "Our DFT code, r²SCAN DFPT Γ-point phonons, permittivity and Born charges with their ground state (17 atoms, 72 k-points, further k-points of its own for the field's response): 67 s on 16 vCPUs (AMD EPYC).", "Our DFT code, r²SCAN DFPT Γ-point phonons with their ground state (17 atoms, 280 k-points): 4.5 min on 16 vCPUs (AMD EPYC).", "pydefect, finite-size charge corrections, 40 runs: 2 to 3 s each on 4 vCPUs (AMD EPYC), summing to 94 s.", "Its runs, timed or not, include those on the perfect crystal, and the semilocal search for the defect's structures."]}}